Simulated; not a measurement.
{"formula": "RbK(OH)2", "space_group": "I4/m", "property": "band gap", "method": {"name": "HSE06, without phonons or spin–orbit coupling, but for the values that name the coupling", "program": "dft", "known_error": "In our tests on crystals other than halides to which it gave 4 to 6 eV, HSE06 missed 14 measured band gaps by 0.4 eV on average, nearly always too narrow, and 28 edges of absorption by as much, either way."}, "notes": ["HSE06's band edges were sought on its k-mesh, at points where the ground state's bands lie at or near their edges, and where its own levels pointed to a narrower gap. So a place that symmetry doesn't fix is usually taken from those bands, and is only rough.", "Coordinates of k are in the reciprocal axes of the conventional cell."], "structure": {"cell": {"a": 6.761, "c": 7.449}, "sites": [["Rb", "4e", 0, 0, 0.2168], ["K", "4d", 0, 0.5, 0.25], ["O", "8h", 0.2207, 0.3187, 0], ["H", "8h", 0.2756, 0.6428, 0]], "relaxed_in": "r²SCAN", "starting_structure": "a calculated one, made by putting other elements into a structure from the Materials Project or the Crystallography Open Database and relaxing it with the learned potential PET-OMat"}, "values": {"band_gap_eV": 5.76, "gap_type": "indirect, but nearly direct", "valence_top_at": "near k = (0, 0, 0.17)", "conduction_bottom_at": "Γ", "least_direct_gap_eV": 5.77, "least_direct_gap_at": "Γ", "band_gap_with_spin_orbit_eV": 5.76}, "ground_state": {"method": "r²SCAN", "program": "dft", "energy_above_hull_meV_per_atom": 27, "band_gap_eV": 4.77, "magnetic_order": "none"}, "notes_on_the_results": {"notes": ["At their nearest, the two edges' k-points lie 0.14 Å⁻¹ apart.", "Spin–orbit coupling doesn't change the gap in r²SCAN on this structure, and so is taken not to change HSE06's."]}, "run_times": {"this_property": ["HSE06 single point with band energies (12 atoms, 3×3×3 k-mesh, bands at 5 k-points): 7 s on 16 vCPUs (AMD EPYC).", "r²SCAN+SOC single point with band energies (12 atoms, 4×4×4 k-mesh, with a search for the band edges over many further k-points): 4 s on 16 vCPUs (Intel Xeon).", "Together these used 2.9 vCPU-minutes.", "Of these, the runs added for a study of the band edges with spin–orbit coupling (methods run: r²SCAN+SOC) used 64 vCPU-seconds.", "A calculation may also rest on runs that weren't added for it."]}}